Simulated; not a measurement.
{"material": "amorphous SiO₂/largely crystalline HfO₂ with an oxide layer of 50% Ce and 50% Y", "family": "dipole layers between amorphous silica and largely crystalline hafnia", "design": {"dopant": "Y", "codopant": "Ce", "share": 50}, "added_cations_1e14_per_cm2": {"Ce": 3.63, "Y": 3.63}, "method": "Learned potentials made this structure. NEP89 quenched the two films, and PET-MAD relaxed them, and then, with every mass set to 25 u, melted the middle of the stack at 5000 K, held it at 3200 K for 4.5 ps, cooled it to 1400 K in 9 ps and then to 100 K, and relaxed it. r²SCAN at 500 eV (PAW, Γ point, dipole correction) then relaxed it for up to 12 steps, towards 0.12 eV/Å. Atoms tagged 0 stayed where the potentials put them, and those tagged 2 moved as one body. The undoped stacks' and crystalline oxides' values were calculated beforehand in the DFT code, with the same PAW files. A threshold shift is the vacuum step of a blank, which is the same stack with a layer of HfO₂, less this stack's.", "check_against_measurements": "This method missed its check: for six elements, differences between mean shifts were 0.32 V off, where 0.25 was allowed and predicting no change gives 0.44. That supports a large change's direction, and not its size. The other quantities are unchecked. No measured shift was compared for Ce. Measured with Y alone, in other stacks: −0.14 V for 0.1 nm of its oxide, and −0.22 V for 0.7 nm (Zheng et al., IEEE Transactions on Electron Devices, 2022).", "limits": "There is no silicon channel, gate metal or fixed charge, and the layer was put at the interface by hand. The potentials have no explicit long-range electrostatics. PET-MAD's energies favour large dipoles more than r²SCAN's do, so it probably exaggerates differences between layers. The slab's free faces can set its gap. The melt's height is fixed by an assumed volume for each oxide, which the added thickness mostly repeats.", "note": "This is one small glass. Its step scatters from glass to glass by 0.6 to 1.2 V, depending on the layer, so only the mean of many is a prediction. A state's shares are as the DFT code divides it among the atoms, and another division would give other shares.", "zero_of_the_shifts": "The blank only adds HfO₂ to HfO₂, which should shift nothing, yet its vacuum step lies 0.26 ± 0.05 V from that of the stack with no layer, for an unknown cause. So the zero of these shifts is unsure by about that much, and those from the blank were mostly more negative than the measured ones.", "threshold_shift_of_all_cells_V": {"mean": -0.413, "standard_error": 0.062, "cells": 125, "mean_from_the_stack_with_no_layer": -0.145}, "r2SCAN": {"vacuum_step_hafnia_less_silica_eV": -1.677, "slab_gap_eV": 1.391, "highest_filled_state_shares": {"Si": 0.0, "O": 0.96, "Hf": 0.04, "Ce": 0.0, "Y": 0.0}, "lowest_empty_state_shares": {"Si": 0.0, "O": 0.04, "Hf": 0.0, "Ce": 0.95, "Y": 0.0}, "threshold_shift_V": -0.724, "largest_force_left_eV_per_angstrom": 0.096, "dopants": {"Ce": {"effective_coordination_number": 5.27, "oxygen_bond_angstrom": 2.259, "share_of_its_oxygens_on_Si": 0.59, "share_of_its_oxygens_on_Hf": 0.45}, "Y": {"effective_coordination_number": 5.5, "oxygen_bond_angstrom": 2.289, "share_of_its_oxygens_on_Si": 0.35, "share_of_its_oxygens_on_Hf": 0.7}}, "Si_O_Si_bridges": 39, "oxygens_on_one_Si": 18, "O_O_bonds": 0}, "structure_from_the_learned_potentials": {"cell_angstrom": [10.5, 10.5, 29.0], "elements": "Si O O O O O Si Si Si O O Si O O O O Si O Si O O Si Si O O O Si O O Si O O Si Si O Si O Si O O Si Si Si O O O O O Si O O O O O O O O O Si O O O Si O Si O Si O O O Si O Hf Hf Hf O O O O O O O O O O O O Hf Hf Hf O O Hf Hf Hf O Hf Hf O Hf Hf O O O O O Hf O O O Hf Hf O Hf O O O Hf O Hf O O O O O O O O Hf O O O O O O Hf Hf Hf O Hf O O O O Ce O Y O O O O O O Y O Ce O O O O Y Ce Ce O Y O", "tags": "1110001011101001010110000001010001111000110010010101001010110110100101012222112221122111111211222121212111221111211122122111122222122121222111221111111111111111111111", "positions_angstrom": [[9.496, 4.172, 10.871], [9.105, 5.123, 9.613], [4.355, 0.352, 9.651], [1.648, 9.165, 5.382], [3.771, 7.743, 5.004], [7.476, 1.032, 5.645], [5.668, 6.962, 12.663], [8.667, 5.42, 8.058], [0.091, 0.564, 14.037], [4.267, 0.822, 12.848], [6.809, 1.782, 12.59], [5.131, 8.196, 5.791], [9.335, 5.692, 16.889], [7.151, 5.95, 7.938], [3.136, 3.356, 6.947], [0.088, 2.18, 14.214], [9.757, 3.975, 6.036], [8.558, 2.871, 10.913], [4.71, 3.02, 6.919], [6.345, 1.007, 17.38], [1.958, 4.485, 8.98], [0.182, 9.459, 5.998], [2.316, 7.725, 5.7], [6.136, 0.165, 7.667], [9.752, 8.157, 5.66], [8.655, 4.036, 7.224], [6.038, 0.501, 6.107], [1.854, 1.061, 11.477], [9.465, 2.635, 5.23], [1.86, 4.564, 10.585], [4.958, 1.707, 5.981], [1.26, 6.576, 5.281], [10.224, 6.617, 5.845], [5.402, 1.797, 13.413], [10.211, 4.671, 19.825], [4.692, 4.191, 11.764], [6.073, 2.109, 20.277], [5.891, 5.716, 6.949], [1.317, 1.88, 8.249], [0.708, 3.971, 6.753], [5.536, 1.144, 8.888], [7.038, 2.419, 11.095], [0.189, 0.71, 8.407], [9.818, 6.382, 7.417], [8.733, 6.11, 14.424], [0.458, 9.828, 7.574], [9.933, 0.17, 5.282], [6.741, 1.346, 9.955], [9.016, 1.282, 5.998], [4.727, 3.33, 13.189], [6.062, 6.858, 5.775], [10.319, 0.388, 9.924], [9.345, 1.273, 7.619], [4.539, 5.926, 7.841], [3.627, 7.819, 9.653], [2.402, 7.455, 7.31], [7.788, 5.873, 19.222], [9.585, 5.311, 5.107], [0.586, 0.086, 11.303], [3.255, 3.818, 11.088], [4.741, 8.423, 7.362], [1.646, 0.125, 14.043], [7.998, 6.161, 17.644], [5.104, 2.772, 8.463], [8.639, 6.344, 12.825], [5.697, 9.625, 5.284], [1.774, 3.389, 7.818], [0.537, 3.646, 10.909], [5.662, 4.224, 6.349], [6.008, 3.696, 10.979], [3.788, 7.325, 8.117], [9.288, 4.938, 12.287], [4.383, 4.58, 23.556], [7.883, 9.832, 23.574], [6.133, 1.915, 22.46], [7.883, 0.8, 22.182], [5.012, 4.903, 19.31], [4.656, 5.754, 12.13], [6.134, 8.538, 23.944], [4.384, 3.327, 21.971], [7.887, 8.581, 21.989], [2.044, 4.35, 13.419], [4.693, 9.583, 15.635], [6.131, 5.727, 23.989], [6.13, 0.481, 23.996], [2.494, 10.484, 16.95], [0.488, 8.602, 17.613], [2.537, 3.522, 16.991], [8.386, 4.127, 20.065], [4.32, 3.112, 19.803], [7.415, 9.969, 19.647], [4.383, 0.799, 22.174], [0.899, 8.356, 19.656], [0.92, 3.098, 19.753], [4.382, 9.834, 23.571], [0.882, 0.801, 22.175], [0.883, 4.581, 23.562], [7.613, 1.27, 18.979], [4.385, 8.579, 21.988], [5.669, 7.847, 16.065], [7.881, 4.579, 23.56], [3.536, 7.211, 16.022], [2.633, 0.484, 23.992], [7.616, 3.344, 18.427], [6.076, 7.338, 20.446], [2.463, 4.188, 18.925], [2.634, 7.17, 22.469], [9.629, 3.288, 23.935], [9.052, 0.71, 17.612], [2.883, 7.966, 13.162], [4.314, 0.864, 16.501], [4.473, 6.78, 19.455], [9.636, 8.54, 23.945], [7.793, 8.121, 19.796], [9.686, 7.596, 20.306], [9.401, 2.186, 20.197], [7.884, 6.055, 22.176], [9.632, 1.918, 22.464], [2.638, 2.106, 20.395], [9.634, 7.171, 22.47], [2.635, 5.728, 23.989], [1.593, 6.025, 11.175], [0.782, 7.545, 14.576], [5.13, 7.847, 18.006], [2.606, 7.341, 20.122], [2.634, 3.288, 23.927], [0.878, 3.328, 21.978], [9.634, 0.483, 23.996], [2.633, 1.917, 22.458], [7.882, 3.328, 21.974], [0.856, 10.298, 19.545], [9.633, 5.728, 23.99], [0.884, 6.052, 22.175], [6.683, 5.874, 16.73], [0.883, 8.578, 21.988], [0.556, 0.249, 17.678], [0.883, 9.834, 23.57], [6.134, 7.17, 22.468], [6.132, 3.286, 23.929], [1.092, 7.49, 12.403], [8.024, 2.984, 15.614], [8.148, 7.809, 17.771], [4.384, 6.053, 22.171], [2.633, 8.54, 23.942], [9.454, 7.903, 15.736], [1.376, 4.682, 15.944], [7.784, 0.726, 15.743], [4.151, 4.506, 16.113], [4.287, 2.44, 17.867], [9.868, 10.287, 15.263], [10.023, 0.162, 12.551], [0.987, 2.278, 17.85], [9.563, 7.58, 12.42], [2.501, 8.966, 15.253], [5.703, 1.652, 14.998], [2.353, 2.27, 13.279], [7.147, 6.459, 12.258], [1.267, 9.093, 11.224], [5.395, 8.38, 11.975], [7.43, 8.835, 15.485], [6.217, 3.666, 16.688], [3.753, 9.423, 11.133], [3.158, 5.732, 14.641], [3.062, 2.109, 15.482], [9.765, 4.203, 15.19], [5.443, 6.865, 14.262]]}, "structure_after_r2SCAN": {"cell_angstrom": [10.5, 10.5, 29.0], "elements": "Si O O O O O Si Si Si O O Si O O O O Si O Si O O Si Si O O O Si O O Si O O Si Si O Si O Si O O Si Si Si O O O O O Si O O O O O O O O O Si O O O Si O Si O Si O O O Si O Hf Hf Hf O O O O O O O O O O O O Hf Hf Hf O O Hf Hf Hf O Hf Hf O Hf Hf O O O O O Hf O O O Hf Hf O Hf O O O Hf O Hf O O O O O O O O Hf O O O O O O Hf Hf Hf O Hf O O O O Ce O Y O O O O O O Y O Ce O O O O Y Ce Ce O Y O", "tags": "1110001011101001010110000001010001111000110010010101001010110110100101012222112221122111111211222121212111221111211122122111122222122121222111221111111111111111111111", "positions_angstrom": [[9.523, 4.147, 10.848], [9.116, 5.113, 9.61], [4.349, 0.367, 9.643], [1.648, 9.165, 5.382], [3.771, 7.743, 5.004], [7.476, 1.032, 5.645], [5.71, 6.933, 12.622], [8.667, 5.42, 8.058], [0.142, 0.508, 14.016], [4.313, 0.8, 12.806], [6.846, 1.771, 12.567], [5.131, 8.196, 5.791], [9.355, 5.652, 16.86], [7.151, 5.95, 7.938], [3.136, 3.356, 6.947], [0.131, 2.121, 14.199], [9.757, 3.975, 6.036], [8.597, 2.836, 10.884], [4.71, 3.02, 6.919], [6.364, 0.98, 17.32], [1.97, 4.495, 8.968], [0.182, 9.459, 5.998], [2.316, 7.725, 5.7], [6.136, 0.165, 7.667], [9.752, 8.157, 5.66], [8.655, 4.036, 7.224], [6.038, 0.501, 6.107], [1.845, 1.067, 11.451], [9.465, 2.635, 5.23], [1.892, 4.541, 10.572], [4.958, 1.707, 5.981], [1.26, 6.576, 5.281], [10.224, 6.617, 5.845], [5.435, 1.788, 13.375], [10.158, 4.592, 19.771], [4.728, 4.173, 11.722], [6.045, 2.048, 20.221], [5.891, 5.716, 6.949], [1.317, 1.88, 8.249], [0.708, 3.971, 6.753], [5.538, 1.148, 8.877], [7.074, 2.399, 11.066], [0.189, 0.71, 8.407], [9.818, 6.382, 7.417], [8.788, 6.095, 14.395], [0.458, 9.828, 7.574], [9.933, 0.17, 5.282], [6.75, 1.321, 9.94], [9.016, 1.282, 5.998], [4.758, 3.319, 13.153], [6.062, 6.858, 5.775], [10.304, 0.38, 9.919], [9.345, 1.273, 7.619], [4.539, 5.926, 7.841], [3.642, 7.809, 9.659], [2.402, 7.455, 7.31], [7.756, 5.813, 19.162], [9.585, 5.311, 5.107], [0.593, 0.07, 11.281], [3.292, 3.793, 11.054], [4.741, 8.423, 7.362], [1.69, 0.056, 13.975], [7.997, 6.104, 17.592], [5.104, 2.772, 8.463], [8.686, 6.314, 12.793], [5.697, 9.625, 5.284], [1.774, 3.389, 7.818], [0.565, 3.631, 10.885], [5.662, 4.224, 6.349], [6.05, 3.68, 10.95], [3.788, 7.325, 8.117], [9.319, 4.893, 12.277], [4.332, 4.514, 23.5], [7.832, 9.766, 23.518], [6.081, 1.849, 22.403], [7.832, 0.734, 22.126], [4.949, 4.842, 19.262], [4.694, 5.738, 12.071], [6.083, 8.472, 23.887], [4.332, 3.261, 21.915], [7.835, 8.516, 21.932], [2.052, 4.298, 13.359], [4.749, 9.526, 15.605], [6.079, 5.661, 23.932], [6.078, 0.415, 23.939], [2.512, 10.416, 16.89], [0.463, 8.525, 17.553], [2.528, 3.442, 16.945], [8.334, 4.067, 20.018], [4.29, 3.04, 19.761], [7.312, 9.891, 19.563], [4.332, 0.733, 22.118], [0.858, 8.299, 19.63], [0.883, 3.034, 19.693], [4.331, 9.768, 23.515], [0.831, 0.735, 22.118], [0.831, 4.515, 23.505], [7.621, 1.196, 18.943], [4.334, 8.513, 21.931], [5.718, 7.785, 16.023], [7.83, 4.514, 23.503], [3.583, 7.157, 15.956], [2.581, 0.418, 23.936], [7.584, 3.274, 18.382], [6.033, 7.256, 20.397], [2.412, 4.122, 18.867], [2.583, 7.104, 22.412], [9.578, 3.222, 23.878], [9.05, 0.617, 17.582], [2.935, 7.951, 13.101], [4.34, 0.809, 16.455], [4.43, 6.722, 19.412], [9.584, 8.474, 23.888], [7.733, 8.057, 19.744], [9.635, 7.555, 20.246], [9.348, 2.108, 20.142], [7.832, 5.989, 22.12], [9.581, 1.852, 22.407], [2.594, 2.046, 20.34], [9.583, 7.105, 22.413], [2.583, 5.662, 23.933], [1.648, 6.0, 11.18], [0.844, 7.497, 14.522], [5.137, 7.747, 17.957], [2.558, 7.286, 20.075], [2.583, 3.222, 23.87], [0.827, 3.262, 21.921], [9.582, 0.417, 23.94], [2.582, 1.851, 22.401], [7.831, 3.262, 21.918], [0.838, 10.239, 19.473], [9.581, 5.662, 23.933], [0.833, 5.987, 22.119], [6.707, 5.796, 16.652], [0.832, 8.512, 21.931], [0.569, 0.176, 17.606], [0.831, 9.769, 23.514], [6.082, 7.104, 22.411], [6.08, 3.22, 23.872], [1.132, 7.49, 12.354], [8.068, 2.918, 15.588], [8.113, 7.752, 17.709], [4.333, 5.987, 22.114], [2.582, 8.474, 23.885], [9.506, 7.844, 15.734], [1.39, 4.606, 15.878], [7.823, 0.677, 15.703], [4.145, 4.429, 16.081], [4.261, 2.359, 17.83], [9.939, 10.228, 15.256], [10.039, 0.114, 12.541], [0.963, 2.203, 17.785], [9.61, 7.541, 12.366], [2.557, 8.913, 15.189], [5.721, 1.628, 14.959], [2.381, 2.235, 13.248], [7.19, 6.419, 12.232], [1.296, 9.091, 11.185], [5.448, 8.367, 11.962], [7.498, 8.778, 15.43], [6.225, 3.581, 16.643], [3.794, 9.419, 11.128], [3.181, 5.658, 14.606], [3.075, 2.037, 15.42], [9.776, 4.15, 15.142], [5.484, 6.826, 14.221]]}, "run_times": ["melt and quench of 2 cells with the learned potential PET-MAD, 64 runs (166 atoms): 2,122 to 6,489 s each on 4 vCPUs (AMD EPYC, Intel Xeon).", "r²SCAN relaxation, 128 runs (166 atoms): 437 to 18,633 s each on 16 vCPUs (AMD EPYC, Intel Xeon).", "HSE06 single point, 4 runs (166 atoms): 492 to 839 s each on 16 vCPUs (AMD EPYC)."]}